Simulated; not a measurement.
{"step": "MoCl* → Mo* + Cl*", "covered_by": "O*, 8 in the cell, or 5.9 a nm²", "face": "Mo₃Si(110)", "about": "Part of a network of reactions for the thermal atomic layer deposition of Mo3Si on itself. The slab was cut from the crystal at rev-vdW-DF2's lattice (a = 4.891 Å), and is 6.7 Å thick, with its lowest 44% of atoms held and Si outermost. In rev-vdW-DF2 it had the lowest surface energy of 15 endings of 5 low-index faces that aren't polar, each in its smallest cell, at chemical potentials midway between those of the film's equilibria with its two neighbouring solids. In rev-vdW-DF2's tests of this slab with Cl, CO and an adatom, a finer k-mesh than the energies' moved an energy of adsorption by up to 0.008 eV (0.5%), a wider cell (where the site was the same) by 0.005 eV (0.3%), and more held layers by 0.05 eV (3.1%), where the percentages are of those energies' mean size.", "method": "Plane-wave PAW DFT in our DFT code. rev-vdW-DF2 made the structures and vibrations, from starts that learned potentials proposed, and r²SCAN+rVV10, optB88-vdW and RPBE are single points on those structures. optB88-vdW is close kin to rev-vdW-DF2, so their agreement shows little. RPBE has no dispersion, so it binds large fragments too weakly, to the slab and to each other. A star marks what is adsorbed. Energies are electronic, with no zero-point energy unless they say so. PET-MAD ran with D3 dispersion. The slab is Mo48Si24, with its lowest 32 atoms held, in a cell of 1.35 nm² by 22.5 Å, with a dipole correction. Its k-mesh is 2×2 shifted for structures and 3×3 shifted for energies, which are extrapolated from a Gaussian smearing of 0.2 eV. Each energy had a search for lower electronic states. rev-vdW-DF2's also tested for a magnet, and the other methods have spin only where it found one. In a bond or a structure the slab's atoms are marked (s) and the layer's (l), and z is from the slab's highest atom under the layer alone. Atoms count as bonded within 1.22 times the sum of their covalent radii plus 0.1 Å, and hollows of different stacking aren't told apart. Wavenumbers are with the slab held still, so by the reduced mass the stretch of a bond to one of its atoms is too low, by up to about half where that atom is much the lighter. The layer is held still too, so the stretch of a heavy atom's bond to one of its light atoms can be several times too low. The layer's copies are spectators, and whatever the equation names is added to them. Every structure has that same count, which stay whole on the slab but are arranged anew, and its energy is taken against the layer alone, as its own search arranged it, which needn't be the lowest way. What is added can squeeze the spectators into the rest of a small cell, which can cost more than on a wide face at this coverage. Only a metal atom that is added, bare or in a complex, may bond to spectators, and not if one of its ligands is their like. Any other bond to one counts as another species, and so as another step. Whether such a layer would form, or last at a process's temperature, isn't tested here. Each reactant and product is at its lowest found, in a cell of its own with the whole layer.", "the_layer_alone_in_rev-vdW-DF2": {"copies_by_their_bonds": {"O to 2 Mo and 1 Si": 8}}, "search": "The learned potential PET-MAD began 18 scans and 40 guesses with the bonds half made, tried tops in 64 further arrangements of the spectators, and refined the lowest. DFT tried 3 of its lowest paths, and a lower one may exist. Moves between sites, of the spectators too, are taken to be faster than the step.", "known_errors": ["Against 15 barriers of small molecules on Ru, Rh, Ir and NiAl, derived from measurements (three are those of functionals that match molecular beams, one of them RPBE), the mean absolute error was 0.41 eV (46% of the mean size) in rev-vdW-DF2, 0.50 (55%) in r²SCAN+rVV10, 0.35 (39%) in optB88-vdW and 0.16 (18%) in RPBE. On average rev-vdW-DF2 put the 7 from the gas 0.56 eV (77%) too low, the 5 splittings on the surface 0.29 eV (31%) too low and the 3 recombinations 0.28 eV (22%) too high. In rev-vdW-DF2, 29 differences between them of over 0.2 eV (0.87 on average) were 58% off, and 86% had the right sign. So rev-vdW-DF2 missed our pass mark (0.2 eV and 25%, with differences under 50% off and 85% right in sign). RPBE met it. Trends between faces are barely tested. No measured case had a halogen, a precursor or a large ligand, or was on Mo or a silicide.", "In all 26 whole reactions that were checked against tabulated enthalpies (of metal halides, carbonyls and RuO₄), all four methods put the way from the gaseous precursor to the film too far uphill, by a mean 1.6 to 1.9 eV a molecule (47% to 57% of the mean size). Their spread doesn't show this error, and how it's shared among the steps is unknown.", "That check is of clean faces. Among spectators only two values were checked, water's binding among O on Ru and CO's barrier to burning among O on Rh (with 0.44 of a layer, against the measured 0.5), and the mean absolute error was 0.18 eV (20% of the mean size) in rev-vdW-DF2, 0.33 (37%) in r²SCAN+rVV10, 0.18 (21%) in optB88-vdW and 0.27 (30%) in RPBE. These are too few for a pass.", "A lower arrangement may exist. A fragment that is no step's reactant has seldom had such a start.", "Of 161 random states and tops on covered faces, a search twice as long from another seed found one lower by over 0.1 eV for 29 (18%), by 1.12 eV at most, and only a higher one for 25. It found one for 1 of the 2 that had none.", "In 14 random cases with no spin in the narrower cells, VASP's r²SCAN+rVV10 gave the saddles' heights over their two ends within 0.008 eV of this program's on average (1.0% of their mean size), and 0.04 eV at worst."], "outcome": "The top is a saddle that was converged on DFT's forces, with a negative curvature along its mode. DFT relaxations from its two sides gave the structures before and after it. Those could stop at 0.05 eV/Å, so either may be a shelf and no true minimum.", "top_above_the_reactants_eV": {"covered": {"rev-vdW-DF2": 1.12, "r²SCAN+rVV10": 1.18, "optB88-vdW": 1.12, "RPBE": 1.09, "range": "0.09 eV, 8% of their mean size (0.06 eV without RPBE)"}, "clean": {"rev-vdW-DF2": 0.98, "r²SCAN+rVV10": 1.1, "optB88-vdW": 0.98, "RPBE": 1.15}}, "top_above_the_products_eV": {"covered": {"rev-vdW-DF2": 0.4, "r²SCAN+rVV10": 0.28, "optB88-vdW": 0.45, "RPBE": 0.33, "range": "0.17 eV, 47% of their mean size (0.17 eV without RPBE)"}, "clean": {"rev-vdW-DF2": 0.07, "r²SCAN+rVV10": 0.11, "optB88-vdW": 0.05, "RPBE": 0.09}}, "reaction_energy_eV": {"covered": {"rev-vdW-DF2": 0.72, "r²SCAN+rVV10": 0.9, "optB88-vdW": 0.66, "RPBE": 0.77, "range": "0.24 eV, 31% of their mean size (0.24 eV without RPBE)", "signs": "agree"}, "clean": {"rev-vdW-DF2": 0.91, "r²SCAN+rVV10": 1.0, "optB88-vdW": 0.93, "RPBE": 1.07}}, "rise_of_the_top_from_the_clean_face_eV": {"rev-vdW-DF2": -0.03, "r²SCAN+rVV10": -0.18, "optB88-vdW": -0.04, "RPBE": -0.18, "range": "0.15 eV, 140% of their mean size (0.15 eV without RPBE)", "signs": "too near zero to tell"}, "rates": {"about": "By transition-state theory, at kT/h over the highest in free energy of the top and the two sides, with no tunnelling, diffusion or count of equivalent paths. Where two fragments meet, a constant is per site, and is to be multiplied by both coverages. The adsorbate's atoms vibrate harmonically on a rigid slab, with imaginary modes and those under 50 cm⁻¹ raised to that, which understates the entropy of what is loosely bound. They leave out the layer's own vibrations and the entropy of its arrangements.", "°C": [200, 300, 400], "forward": {"rev-vdW-DF2_zero_point_change_to_the_top_eV": -0.01, "rev-vdW-DF2_prefactor_over_the_top_at_300_°C_per_s": "1.4e+12", "log10_rate_constant_per_s": {"rev-vdW-DF2": [0.3, 2.4, 3.9], "r²SCAN+rVV10": [-0.4, 1.8, 3.4], "optB88-vdW": [0.3, 2.4, 3.9], "RPBE": [0.6, 2.6, 4.0], "range": [1.0, 0.8, 0.6], "range_without_RPBE": [0.7, 0.6, 0.5]}}, "backward": {"rev-vdW-DF2_zero_point_change_to_the_top_eV": -0.01, "rev-vdW-DF2_prefactor_over_the_top_at_300_°C_per_s": "2.5e+12", "log10_rate_constant_per_s": {"rev-vdW-DF2": [8.2, 8.9, 9.5], "r²SCAN+rVV10": [9.5, 10.0, 10.4], "optB88-vdW": [7.7, 8.5, 9.1], "RPBE": [9.0, 9.6, 10.0], "range": [1.8, 1.5, 1.3], "range_without_RPBE": [1.8, 1.5, 1.3]}}}, "in_rev-vdW-DF2": {"apart": {"MoCl*": "Mo to 3 Mo and 2 Si; Mo to a spectator's O", "Mo*": "Mo to 3 Mo and 3 Si; Mo to a spectator's O", "Cl*": "Cl to 1 Si"}, "along_the_path": {"before": {"eV_against_the_top_on_the_structures_mesh": -0.79, "parting_Mo1–Cl2_Å": 2.29, "bonded": "Mo to 3 Mo and 3 Si; Mo to a spectator's O"}, "top": {"eV_against_the_top_on_the_structures_mesh": 0.0, "parting_Mo1–Cl2_Å": 3.6, "bonded": "Mo to 3 Mo and 3 Si; Cl to 1 Si; Mo to a spectator's O"}, "after": {"eV_against_the_top_on_the_structures_mesh": -0.05, "parting_Mo1–Cl2_Å": 4.04, "bonded": "Mo to 3 Mo and 3 Si; Cl to 1 Mo and 1 Si; Mo to a spectator's O"}}, "at_the_top": {"bonds_to_the_slab_Å": {"Mo1–Si(s)": [2.48, 2.62, 2.79], "Mo1–Mo(s)": [2.49, 2.72, 2.87], "Cl2–Si(s)": [2.15]}, "bader_charge_e": -0.08, "bader_charges_e": {"Mo1": 0.62, "Cl2": -0.7}, "work_function_eV": {"the_layer_alone": 5.3, "with_it": 5.36}, "wavenumbers_cm-1": "32i 78 164 185 235 282", "to_the_nearest_spectators_Å": ["Mo1–O(l) 1.93", "Cl2–O(l) 3.19", "Mo1–O(l) 3.55"], "structure_Å": "Mo1 0.00 0.00 0.80; Cl2 -3.18 1.08 2.08; Mo(s) -0.79 1.23 -1.67; Mo(s) 1.20 -0.21 -1.62; Mo(s) -1.26 -1.55 -0.68; Si(s) 1.26 1.99 0.01; Si(s) 1.44 -2.12 0.27; Si(s) -2.64 0.52 0.08; O(l) 1.19 -1.24 1.68; O(l) -5.55 -0.62 0.80; O(l) -1.46 -3.23 0.80"}}, "run_times": ["a search for a fragment's layers with the learned potential PET-MAD (104 atoms): 3,660 s on 16 vCPUs (AMD EPYC).", "anneals by molecular dynamics, and relaxations with a learned potential, and not DFT (80 atoms): 89 s on one shared H100.", "relaxations with a learned potential, and not DFT (80 atoms): 2 s on one shared H100.", "rev-vdW-DF2 relaxation of a slab in our DFT code, 5 runs (80 atoms): 82 to 154 s each on 16 vCPUs (AMD EPYC).", "rev-vdW-DF2 single point on a slab in our DFT code, with a search for lower electronic states, 3 runs (80 to 82 atoms): 67 to 717 s each on 16 vCPUs (AMD EPYC, Intel Xeon).", "a search for a fragment's poses with the learned potential PET-MAD (74 atoms): 202 s on 16 vCPUs (AMD EPYC).", "a search for a step's saddles with the learned potential PET-MAD, 2 runs (74 to 82 atoms): 630 to 903 s each on 16 vCPUs (AMD EPYC, Intel Xeon).", "a search for a fragment's poses among spectators with the learned potential PET-MAD (82 atoms): 186 s on 16 vCPUs (Intel Xeon).", "rev-vdW-DF2 search for a saddle and its ends in our DFT code, with the learned potential PET-MAD choosing the steps (82 atoms): 2,630 s on 16 vCPUs (Intel Xeon).", "r²SCAN+rVV10 single point on a slab in our DFT code, with a search for lower electronic states, 2 runs (80 to 82 atoms): 132 to 158 s each on 16 vCPUs (AMD EPYC).", "optB88-vdW single point on a slab in our DFT code, with a search for lower electronic states, 2 runs (80 to 82 atoms): 54 to 61 s each on 16 vCPUs (AMD EPYC).", "RPBE single point on a slab in our DFT code, with a search for lower electronic states, 2 runs (80 to 82 atoms): 45 to 64 s each on 16 vCPUs (AMD EPYC).", "rev-vdW-DF2 force constants of an adsorbate by finite differences in our DFT code (82 atoms): 329 s on 16 vCPUs (Intel Xeon)."]}